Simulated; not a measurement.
{"formula": "Ba2BiPaO6", "space_group": "Fm-3m", "property": "band gap", "method": {"name": "HSE06, without phonons or spin–orbit coupling, but for the values that name the coupling", "program": "dft", "known_error": "In our three tests on gaps that end in an empty f level, HSE06 without spin–orbit coupling lay 0 to 1.1 eV above the measured optical gap."}, "notes": ["The change that spin–orbit coupling makes to the gap is from HSE06 made self-consistent with it.", "The remaining notes are on the crystal's structure and ground state.", "Few compounds of Pa have been made, so a missing competing phase is likelier than usual."], "structure": {"cell": {"a": 8.945}, "sites": [["Ba", "8c", 0.25, 0.25, 0.25], ["Bi", "4a", 0, 0, 0], ["Pa", "4b", 0.5, 0.5, 0.5], ["O", "24e", 0.2586, 0, 0]], "relaxed_in": "r²SCAN", "starting_structure": "a calculated one from the Alexandria database"}, "values": {"band_gap_eV": 3.61, "gap_type": "indirect", "valence_top_at": "L", "conduction_bottom_at": "Γ", "least_direct_gap_eV": 3.77, "least_direct_gap_at": "L", "band_gap_with_spin_orbit_eV": 3.24, "least_direct_gap_with_spin_orbit_eV": 3.54}, "ground_state": {"method": "r²SCAN", "program": "dft", "energy_above_hull_meV_per_atom": 64, "band_gap_eV": 2.5, "band_gap_with_spin_orbit_eV": 2.39, "magnetic_order": "none"}, "run_times": {"this_property": ["HSE06 single point with band energies, 2 runs (10 atoms): 17 s (3×3×3 k-mesh, bands at 2 k-points) and 27 s (4×4×4 k-mesh, bands at 1 k-point) on 16 vCPUs (Intel Xeon).", "HSE06+SOC single point with band energies (10 atoms, 3×3×3 k-mesh, bands at 2 k-points): 93 s on 16 vCPUs (Intel Xeon).", "Together these used 37 vCPU-minutes."]}}